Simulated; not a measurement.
{"formula": "SrZn2Bi2", "space_group": "P-3m1", "property": "band gap", "method": {"name": "HSE06, without phonons or spin–orbit coupling, but for the values that name the coupling", "program": "dft", "known_error": "In our tests HSE06 closed several narrow gaps, of up to 0.3 eV, and an optical one of 0.75 eV. A zero can also be false where the real crystal has a lower symmetry."}, "values": {"band_gap_eV": 0.0, "band_gap_with_spin_orbit_eV": 0.0}, "structure": {"cell": {"a": 4.609, "c": 7.793}, "sites": [["Sr", "1a", 0, 0, 0], ["Zn", "2d", "1/3", "2/3", 0.3684], ["Bi", "2d", "1/3", "2/3", 0.7328]], "relaxed_in": "r²SCAN+rVV10", "starting_structure": "a calculated one from the Open Quantum Materials Database"}, "ground_state": {"method": "r²SCAN+rVV10", "program": "dft", "energy_above_hull_meV_per_atom": 57, "band_gap_eV": 0.0, "band_gap_with_spin_orbit_eV": 0.0, "magnetic_order": "none"}, "notes_on_the_results": {"notes": ["The valence and conduction bands overlap, by at least 0.37 eV.", "When HSE06 is made self-consistent with spin–orbit coupling, any gap is still under 0.05 eV."]}, "run_times": {"this_property": ["HSE06 single point with band energies (5 atoms, 144 k-points, bands at 3 k-points): 18 s on 16 vCPUs (AMD EPYC).", "HSE06+SOC single point with band energies (5 atoms, 144 k-points, bands at 1 k-point): 80 s on 16 vCPUs (AMD EPYC).", "Together these used 26 vCPU-minutes."]}}